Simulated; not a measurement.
{"formula": "RbSrVF6", "space_group": "Imma", "property": "band gap", "method": {"name": "HSE06, without phonons or spin–orbit coupling", "program": "dft", "known_error": "In our tests on 44 magnetic insulators of 3d metals, HSE06 missed the measured gap, mostly an edge of absorption, by 0.7 eV on average, and was usually too wide."}, "notes": ["Excitations within a partly filled d shell can absorb light far below this gap.", "Coordinates of k are in the reciprocal axes of the conventional cell.", "The remaining notes are on the crystal's structure and ground state.", "r²SCAN+U can choose the wrong magnetic order, or give one to a crystal that really has none."], "caution": "The crystal's structure or ground state is in some doubt; see the notes after the results.", "structure": {"cell": {"a": 7.5, "b": 7.878, "c": 10.164}, "sites": [["Rb", "4e", 0, 0.25, 0.5948], ["Sr", "4a", 0, 0, 0], ["V", "4c", 0.25, 0.25, 0.25], ["F", "4e", 0, 0.25, 0.1783], ["F", "4e", 0, 0.25, 0.8727], ["F", "16j", 0.2123, 0.079, 0.3798]], "relaxed_in": "r²SCAN+U (U = 1 eV on V)", "starting_structure": "a calculated one from the Alexandria database"}, "values": {"band_gap_eV": 3.87, "gap_type": "direct", "valence_top_at": "zone-boundary point k = (0, 0, 1)", "conduction_bottom_at": "zone-boundary point k = (0, 0, 1)", "least_direct_gap_eV": 3.87, "sizes_of_the_largest_moments_within_atomic_spheres_μB": {"V": 1.52}}, "ground_state": {"method": "r²SCAN+U", "program": "dft", "energy_above_hull_meV_per_atom": 23, "band_gap_eV": 2.12, "magnetic_order": "antiferromagnetic", "kind_of_order_is_decided_in_this_method": false}, "notes_on_the_results": {"notes": ["The conduction bands are as low at the zone-boundary point k = (0.5, 0, 0.5), to within 0.01 eV.", "The remaining notes are on the crystal's structure and ground state.", "The magnetic order is undecided, since the lowest states are too close to rank with confidence.", "The gap depends on the order: in r²SCAN+U and on the same k-points, another state, with a net moment of 2.0 μB per formula unit, has a gap that is 0.22 eV narrower."]}, "run_times": {"this_property": ["HSE06 single point with band energies (18 atoms, 3×3×3 k-mesh, bands at 6 k-points, spin-polarised): 40 s on 16 vCPUs (AMD EPYC)."]}}